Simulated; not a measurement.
{"fragment": "CH2CH(O)CHC", "formula": "C4H4O", "face": "Ir(111)", "about": "Part of a network of reactions for the thermal atomic layer deposition of Ir on itself. The slab was cut from the crystal at rev-vdW-DF2's lattice (a = 3.859 Å), and is 11.1 Å thick, with its lowest 67% of atoms held. In rev-vdW-DF2's tests of this slab with Cl, CO and an adatom, a finer k-mesh than the energies' moved an energy of adsorption by up to 0.02 eV (1.0%), a wider cell (where the site was the same) by 0.05 eV (2.3%), and more held layers by 0.06 eV (2.9%), where the percentages are of those energies' mean size.", "method": "Plane-wave PAW DFT. rev-vdW-DF2 made the structures and vibrations, from starts that learned potentials proposed, and r²SCAN+rVV10, optB88-vdW and RPBE are single points on those structures. optB88-vdW is close kin to rev-vdW-DF2, so their agreement shows little, and RPBE has no dispersion, so it binds large fragments too weakly. A star marks what is adsorbed. Each fragment is alone in its cell on a clean face, where a film that grows is crowded and rough. Energies are electronic, with no zero-point energy unless they say so. The slab is Ir96, with its lowest 64 atoms held, in a cell of 1.03 nm² by 27.5 Å, with a dipole correction. Its k-mesh is 2×2 shifted for structures and 3×3 shifted for energies, which are extrapolated from a Gaussian smearing of 0.2 eV. Each energy had a search for lower electronic states. rev-vdW-DF2's also tested for a magnet, and the other methods have spin only where it found one. Free molecules and solids were relaxed in rev-vdW-DF2 too, in cells and meshes of their own, and each method has one cutoff for them and the slab. Atoms count as bonded within 1.22 times the sum of their covalent radii plus 0.1 Å, and hollows of different stacking aren't told apart. Wavenumbers are with the slab held still, so by the reduced mass the stretch of a bond to one of its atoms is too low, by up to about half where that atom is much the lighter.", "search": "The learned potential PET-MAD relaxed 112 starts, which were made by docking it at random sites. It then tried 96 changes to the lowest. Another learned potential relaxed 144 more starts. DFT relaxed 3 of the proposed structures.", "known_errors": ["Against 9 binding energies of H, O and small molecules on Ru, Rh and Ir, derived from measurements, the mean absolute error was 0.33 eV (29% of the mean size) in rev-vdW-DF2, 0.49 (43%) in r²SCAN+rVV10, 0.33 (29%) in optB88-vdW and 0.29 (25%) in RPBE. In rev-vdW-DF2, all of them were too strong. RPBE's error is mostly that of NH₃ and two alkanes, which it binds too weakly or not at all. In rev-vdW-DF2, 7 differences between them of over 0.2 eV (0.61 on average) were 25% off, and 100% had the right sign. So rev-vdW-DF2 missed our pass mark (0.2 eV and 25%, with differences under 50% off and 85% right in sign). Trends between faces are barely tested. No measured case had a halogen, a precursor or a large ligand, or was on Mo or a compound.", "A random 75 early fragments were searched again, about three times as hard and from another seed. In rev-vdW-DF2 that found a state over 0.1 eV lower (3% of a mean formation energy) in 6 of them, by at most 0.8 eV. The larger ones among them had had about 50 to 65 starts on PET-MAD, where later ones have 112."], "first_starts_that_became_something_else_on_PET-MAD": {"CH2C(O)CHC* + H*": 18, "cyclo[CH(CHC)CH2O]*": 5, "CCHCHO* + CH* + H*": 4, "CCHCHO* + CH2*": 2, "others": 8}, "formation_energy_eV": {"reaction": "4 CH4(g) + H2O(g) → CH2CH(O)CHC* + 7 H2(g)", "rev-vdW-DF2": 3.88, "r²SCAN+rVV10": 4.16, "optB88-vdW": 3.95, "RPBE": 5.78, "range": "1.90 eV, 43% of their mean size (0.28 eV without RPBE)", "signs": "agree"}, "in_rev-vdW-DF2": {"bonded": "C to 3 Ir; C to 1 Ir (×2); O to 1 Ir", "bonds_to_the_slab_Å": {"C1–Ir(s)": [2.0, 2.06, 2.08], "C2–Ir(s)": [2.16], "C6–Ir(s)": [2.14], "O9–Ir(s)": [1.97]}, "own_bonds_Å": {"C1–C2": 1.44, "C2–H3": 1.1, "C2–C4": 1.54, "C4–H5": 1.11, "C4–C6": 1.55, "C6–H7": 1.1, "C6–H8": 1.1, "C4–O9": 1.4}, "bader_charge_e": -0.8, "bader_charges_e": {"C1": -0.37, "C2": -0.08, "H3": 0.06, "C4": 0.56, "H5": 0.03, "C6": -0.12, "H7": 0.03, "H8": 0.01, "O9": -0.92}, "work_function_eV": {"clean": 5.75, "with_it": 5.23}, "d_band_centre_of_the_bonded_atoms_when_clean_eV": -2.13, "largest_move_of_a_slab_atom_Å": 0.15, "wavenumbers_cm-1": "155 184 244 396 417 436 480 485 527 599 704 727 811 867 903 977 1067 1093 1161 1198 1241 1297 1375 2839 2940 2998 3016", "poses_and_their_eV_above_it_on_the_structures_mesh": [["C to 3 Ir; C to 1 Ir (×2); O to 1 Ir", 0.0], ["C to 3 Ir; C to 1 Ir (×2); O to 1 Ir", 0.08], ["C to 3 Ir; C to 1 Ir (×2); O to 1 Ir", 0.17]], "structure_Å": "C1 0.00 0.00 1.30; C2 0.04 1.20 2.09; H3 -0.85 1.44 2.68; C4 1.31 1.95 2.56; H5 1.39 1.83 3.66; C6 1.18 3.45 2.24; H7 2.03 3.98 2.70; H8 0.24 3.86 2.65; O9 2.50 1.43 2.03; Ir(s) -1.49 -0.83 0.14; Ir(s) -0.17 1.60 -0.02; Ir(s) 1.31 -0.87 0.07; Ir(s) 1.25 3.91 0.15; Ir(s) 2.68 1.52 0.06"}, "run_times": ["a search for a fragment's poses with the learned potential PET-MAD (105 atoms): 499 s on 16 vCPUs (AMD EPYC).", "relaxations with a learned potential, and not DFT (105 atoms): 13 s on one shared H100.", "rev-vdW-DF2 relaxation of a slab, 4 runs (96 to 105 atoms): 58 to 199 s each on 16 vCPUs (AMD EPYC).", "rev-vdW-DF2 single point on a slab, with a search for lower electronic states, 3 runs (96 to 105 atoms): 30 to 548 s each on 16 vCPUs (AMD EPYC).", "r²SCAN+rVV10 single point on a slab, with a search for lower electronic states, 2 runs (96 to 105 atoms): 206 to 230 s each on 16 vCPUs (AMD EPYC).", "optB88-vdW single point on a slab, with a search for lower electronic states, 2 runs (96 to 105 atoms): 52 to 88 s each on 16 vCPUs (AMD EPYC).", "RPBE single point on a slab, with a search for lower electronic states, 2 runs (96 to 105 atoms): 39 to 68 s each on 16 vCPUs (AMD EPYC).", "rev-vdW-DF2 force constants of an adsorbate by finite differences in the DFT code, 2 runs (105 atoms): 708 to 712 s each on 16 vCPUs (AMD EPYC)."]}